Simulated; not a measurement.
{"formula": "C17H17N3O", "space_group": "P2_1", "property": "effective masses", "method": {"name": "r²SCAN+rVV10 without spin–orbit coupling or phonons, as the bare bands' conductivity masses, averaged over each edge's carriers at 300 K", "program": "The DFT code and BoltzTraP2 26.3.1"}, "notes": ["A carrier's mass is the harmonic mean over directions.", "The distance to the next band is the least at one k-point, among the states within 0.1 eV of the edge.", "A density-of-states mass gives the effective density of states at 300 K, and can lie under the conductivity mass where a band isn't parabolic.", "Values are capped at 50 mₑ. A heavier mass is only rough, and the interpolation's noise can make it far too light.", "Coordinates of k are in the reciprocal axes of the conventional cell.", "The remaining notes are on the crystal's structure and ground state.", "In a crystal of molecules, the gap in r²SCAN+rVV10 was typically 35 to 45% narrower than by G₀W₀ in our tests."], "values": {"electron_mass_mₑ": "over 50", "electron_masses_by_direction_mₑ": {"along b": 49, "at 3° from [10−1]": "over 50", "at 3° from [101]": "over 50"}, "electron_density_of_states_mass_mₑ": 26, "effective_density_of_conduction_states_at_300_K_per_cm3": 3.4e+21, "conduction_bottom_at": "zone-boundary point k = (0.5, 0.5, −0.5)", "distance_to_the_next_conduction_band_eV": 0.0, "hole_mass_mₑ": 8.2, "hole_masses_by_direction_mₑ": {"along b": 3.3, "normal to the bc plane": 23, "along c": 46}, "hole_density_of_states_mass_mₑ": 11, "effective_density_of_valence_states_at_300_K_per_cm3": 9.5e+20, "valence_top_at": "near k = (0.47, 0.46, 0.12)", "distance_to_the_next_valence_band_eV": 0.0}, "structure": {"cell": {"a": 8.699, "b": 8.017, "c": 9.721, "beta": 97.24}, "sites": [["C", "2a", -0.0026, 0, 0.4013], ["C", "2a", 0.0058, 0.8124, 0.2062], ["C", "2a", 0.0717, 0.9409, 0.2917], ["C", "2a", 0.1071, 0.6518, 0.012], ["C", "2a", 0.1367, 0.2415, 0.776], ["C", "2a", 0.1412, 0.4273, 0.5762], ["C", "2a", 0.1536, 0.8069, 0.7979], ["C", "2a", 0.2069, 0.6921, 0.9005], ["C", "2a", 0.2102, 0.3004, 0.6671], ["C", "2a", 0.2185, 0.4779, 0.4534], ["C", "2a", 0.2413, 0.8419, 0.6919], ["C", "2a", 0.309, 0.4854, 0.1251], ["C", "2a", 0.3476, 0.6099, 0.897], ["C", "2a", 0.3653, 0.2318, 0.6446], ["C", "2a", 0.3835, 0.7633, 0.6892], ["C", "2a", 0.4009, 0.4793, 1.0031], ["C", "2a", 0.4357, 0.6477, 0.7905], ["H", "2a", 0.0142, 0.1396, 0.0327], ["H", "2a", 0.0468, 0.1008, 0.4672], ["H", "2a", 0.0426, 0.8676, 0.8016], ["H", "2a", 0.1561, 0.58, 0.3971], ["H", "2a", 0.1888, 0.1441, 0.8438], ["H", "2a", 0.1985, 0.9292, 0.6114], ["H", "2a", 0.2215, 0.3727, 0.382], ["H", "2a", 0.3384, 0.5172, 0.4832], ["H", "2a", 0.3218, 0.3706, 0.1851], ["H", "2a", 0.3454, 0.5904, 0.1939], ["H", "2a", 0.3622, 0.1746, 0.5419], ["H", "2a", 0.3883, 0.3561, 0.954], ["H", "2a", 0.4034, 0.1372, 0.7219], ["H", "2a", 0.4529, 0.3306, 0.6512], ["H", "2a", 0.4532, 0.7918, 0.6071], ["H", "2a", 0.4538, 0.0861, 0.2122], ["H", "2a", 0.4752, 0.9928, 0.9613], ["O", "2a", 0.1459, 0.4996, 0.0793], ["N", "2a", 0.1097, 0.7871, 0.1142], ["N", "2a", 0.2095, 0.9859, 0.2473], ["N", "2a", 0.2318, 0.8927, 0.1423]], "relaxed_in": "r²SCAN+rVV10", "starting_structure": "a measured one from the Crystallography Open Database"}, "ground_state": {"method": "r²SCAN+rVV10", "program": "dft", "energy_above_hull_meV_per_atom": 202, "magnetic_order": "none"}, "notes_on_the_results": {"notes": ["The conduction band comes within 0.02 eV of its bottom at a point near k = (0.47, 0.46, 0.12) too.", "Electrons, whose edge lies at the zone-boundary point k = (0.5, 0.5, −0.5): 49.2 mₑ along b, 95 at 3° from [10−1] and 520 at 3° from [101], with a harmonic mean of 92. Their band comes within 0.02 eV of that edge at a point near k = (0.47, 0.46, 0.12), where the gap counts as direct. Their density-of-states mass, with all bands and valleys, is 26.2 mₑ. Two bands meet at the edge, to within 5 meV.", "Two bands meet at the valence top, to within 5 meV."], "on_the_method": {"known_error": "We have no test on crystals of molecules or on bands as narrow as its electrons' and holes', whose masses depend strongly on the functional, and whose real carriers often hop as small polarons."}}, "run_times": {"this_property": ["r²SCAN+rVV10 single point with band energies, 6 runs (76 atoms, 18 k-points): from 14 s (bands at 2 k-points) to 2.4 min (bands at 320 k-points) on 16 vCPUs, summing to 7.6 min.", "BoltzTraP2, band interpolation and Boltzmann transport (76 atoms, 8 bands, 411 irreducible k-points): 4 s on 4 vCPUs (Intel Xeon).", "Together these used 2.0 vCPU-hours."]}}